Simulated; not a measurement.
{"formula": "Ba6BiB3S12", "space_group": "P2_1/c", "property": "relaxed structure and ground state", "method": {"name": "SCAN", "program": "VASP 6.6.1", "in_general": "The crystal is relaxed with density functional theory in VASP, a plane-wave PAW code, using SCAN, a meta-GGA functional, with spin. DFT starts from a learned potential's guess (PET-MAD or PET-OMat) where that lies near the starting structure, and from the starting structure too where the guess goes far. A few collinear magnetic orders are tried wherever a moment survives, and the relaxation keeps the starting symmetry unless such an order lowers it. All this is at 0 K, for perfectly ordered crystals, without zero-point energy, spin–orbit coupling, a Hubbard U or long-range dispersion forces. VASP gives the energies, forces and stresses, and our own optimiser moves the atoms and the cell, with the stress corrected for the finite cutoff.", "caveats": ["Spin–orbit coupling, which is left out, may narrow this gap. In our tests on 266 insulators with bismuth, pooled over methods from PBE and r²SCAN to hybrids and G₀W₀, it took 0.45 eV off the gap in the median, and up to 1.7."]}, "caution": "Some of these results are doubtful; see the notes after them.", "structure": {"cell": {"a": 12.954, "b": 21.213, "c": 8.448, "beta": 101.68}, "sites": [["Ba", "4e", 0.0108, 0.1566, 0.3641], ["Ba", "4e", 0.1098, 0.6334, 0.6632], ["Ba", "4e", 0.2615, 0.0819, 0.061], ["Ba", "4e", 0.2688, 0.0112, 0.5515], ["Ba", "4e", 0.3689, 0.638, 0.4073], ["Ba", "4e", 0.488, 0.6657, 0.9698], ["Bi", "4e", 0.2586, 0.2471, 0.7384], ["B", "4e", 0.057, 0.0069, 0.7684], ["B", "4e", 0.2409, 0.7213, 0.0295], ["B", "4e", 0.471, 0.5306, 0.7336], ["S", "4e", 0.0783, 0.0165, 0.2405], ["S", "4e", 0.0929, 0.0852, 0.7077], ["S", "4e", 0.1062, 0.2052, 0.0266], ["S", "4e", 0.1427, 0.7348, 0.3934], ["S", "4e", 0.1636, 0.5472, 0.3474], ["S", "4e", 0.2292, 0.6363, 0.0345], ["S", "4e", 0.2614, 0.1517, 0.4183], ["S", "4e", 0.3372, 0.5565, 0.7308], ["S", "4e", 0.3527, 0.7416, 0.6604], ["S", "4e", 0.4043, 0.2061, 0.1058], ["S", "4e", 0.4339, 0.0866, 0.8152], ["S", "4e", 0.495, 0.5499, 0.2068]], "relaxed_in": "SCAN", "starting_structure": "a measured one from the Crystallography Open Database", "before_relaxation": {"space_group": "P2_1/c", "cell": {"a": 12.946, "b": 21.17, "c": 8.421, "beta": 101.69}, "sites": [["Ba", "4e", 0.0121, 0.1581, 0.3697], ["Ba", "4e", 0.1096, 0.6322, 0.659], ["Ba", "4e", 0.2637, 0.0824, 0.0614], ["Ba", "4e", 0.2684, 0.012, 0.5496], ["Ba", "4e", 0.369, 0.6377, 0.4052], ["Ba", "4e", 0.4862, 0.6665, 0.9697], ["Bi", "4e", 0.26, 0.247, 0.738], ["B", "4e", 0.057, 0.0057, 0.7698], ["B", "4e", 0.2371, 0.7207, 0.0279], ["B", "4e", 0.472, 0.5306, 0.7349], ["S", "4e", 0.0785, 0.0187, 0.2383], ["S", "4e", 0.0923, 0.0848, 0.7096], ["S", "4e", 0.1096, 0.2049, 0.0266], ["S", "4e", 0.135, 0.7372, 0.3934], ["S", "4e", 0.1645, 0.5486, 0.3459], ["S", "4e", 0.2303, 0.6353, 0.0316], ["S", "4e", 0.2629, 0.1525, 0.4189], ["S", "4e", 0.3371, 0.5563, 0.7297], ["S", "4e", 0.3468, 0.74, 0.659], ["S", "4e", 0.4086, 0.206, 0.1158], ["S", "4e", 0.4334, 0.0874, 0.8146], ["S", "4e", 0.4934, 0.5497, 0.2036]]}}, "values": {"volume_Å3_per_atom": 25.83, "density_g_per_cm3": 4.24, "formation_energy_eV_per_atom": -1.644, "band_gap_eV": 2.87, "least_direct_gap_eV": 2.89, "magnetic_order": "none"}, "measured": ["The calculation began from the structure of COD 4342933 (Li et al., Inorganic Chemistry, 2015, doi:10.1021/acs.inorgchem.5b00189)."], "notes_on_the_results": {"notes": ["Relaxed Ba₆BiB₃S₁₂: space group P2_1/c, 88 atoms in the primitive cell, 25.83 Å³ per atom, 4.24 g/cm³", "Neighbours: Ba1 has 9 S at 3.11 to 3.89 Å. Ba2 has 9 S (8 at 3.21 to 3.42 and 1 at 3.90 Å) [1 more S at 4.51 Å]. Ba3 and Ba6 have 9 S at 3.16 to 3.68 Å. Ba4 has 8 S at 3.17 to 3.34 Å. Ba5 has 9 S at 3.10 to 3.56 Å. Bi has 5 S (3 at 2.58 to 2.63 and 2 at 3.38 to 3.40 Å) [BiS₃ trigonal pyramid; 1 more S at 3.55 Å]. B1, B2 and B3 have 3 S at 1.79 to 1.83 Å. S1, S2, S11 and S12 have 1 B at 1.81 to 1.83 Å and 4 Ba at 3.16 to 3.43 Å. S3 has 1 Bi at 2.59 Å and 4 Ba at 3.28 to 3.49 Å. S4, S5 and S6 have 1 B at 1.79 to 1.82 Å and 5 Ba at 3.11 to 3.89 Å. S7 and S10 have 2 Bi (1 at 2.58 to 2.63 and 1 at 3.38 to 3.40 Å) and 4 Ba at 3.18 to 3.68 Å. S8 has 1 B at 1.81 Å and 5 Ba at 3.31 to 3.42 Å. S9 has 1 B at 1.81 Å and 5 Ba (4 at 3.10 to 3.28 and 1 at 3.90 Å). The shortest Ba–B distance is 3.47 Å and Ba–Bi 3.93 Å.", "DFT ends in this structure from a learned potential's guess. From the starting structure it ends in a similar one, which isn't clearly lower.", "Formation energy: −1.644 eV per atom, from bcc Ba (space group Im-3m), rhombohedral Bi (space group R-3m), α-rhombohedral B (space group R-3m) and orthorhombic S₈ (space group Fddd).", "Magnetism: no moments survive from a start with parallel spins.", "Band gap (SCAN): 2.87 eV, indirect, from a point near k = (0.47, 0.01, −0.18) to a point near k = (0.05, 0, −0.1). At their nearest, the two edges' k-points lie 0.20 Å⁻¹ apart. The least direct gap is 2.89 eV, at a point near k = (0.05, 0, −0.1). Spin–orbit coupling, which is left out, may narrow this gap. In our tests on 266 insulators with bismuth, pooled over methods from PBE and r²SCAN to hybrids and G₀W₀, it took 0.45 eV off the gap in the median, and up to 1.7. Here k is in the reciprocal axes of the conventional cell."]}, "run_times": {"this_calculation": ["The learned potential PET-MAD, first guess at the structure, which DFT may not use (88 atoms): 37 s on 4 vCPUs (AMD EPYC).", "VASP, SCAN single point, 4 runs (88 atoms): from 49 min (4 k-points, spin-polarised, light settings) to 91 min (12 k-points) on 16 vCPUs, summing to 4.6 h.", "The learned potential PET-OMat, finite-difference Hessian to precondition DFT's relaxation, 3 runs (88 atoms): 31 to 35 s each on 4 vCPUs (AMD EPYC), summing to 99 s.", "VASP, SCAN relaxation, 3 runs (88 atoms): from 71 min (4 k-points, 6 steps) to 2.1 h (4 k-points, 11 steps) on 32 vCPUs (AMD EPYC), summing to 4.5 h.", "VASP, SCAN single point with band energies (88 atoms, 6 k-points, bands at 100 k-points): 5.2 h on 32 vCPUs (AMD EPYC).", "Together these used 385 vCPU-hours."]}}